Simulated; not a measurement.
{"formula": "Ba2Pt6GaSb", "space_group": "C2/m", "property": "Mössbauer parameters", "of": {"nucleus": "121Sb"}, "method": {"name": "r²SCAN", "program": "dft", "known_error": "In our tests its isomer shifts missed 16 measured ones by 0.5 mm/s on average, and its quadrupole couplings missed 83 measured ones of various elements, three of them Sb's, by 10% in the median."}, "notes": ["The parameters are for atoms at rest. Velocities are for the γ ray of 37.13 keV. The coupling is eQVzz, for the ground level's tabulated quadrupole moment Q of −543 mb (Stone, IAEA, INDC(NDS)-0833, 2021).", "The isomer shift is against InSb, from the density at the nucleus by a straight line that is fitted to the measured shifts of 16 sites. In our tests that line put InSb itself at +0.47 mm/s, and not at zero. How well it ranks similar crystals hasn't been tested.", "Spin–orbit coupling is left out, which can move the gradients at and beside Pt and Sb. In our tests it moved some heavy elements' by next to nothing, and Bi's in Bi₂Se₃ by over half."], "structure": {"cell": {"a": 12.662, "b": 5.662, "c": 8.608, "beta": 131.72}, "sites": [["Ba", "4i", 0.2565, 0, 0.6997], ["Pt", "4i", 0.2452, 0, 0.1183], ["Pt", "8j", 0.0332, 0.2432, 0.7848], ["Ga", "2a", 0, 0, 0], ["Sb", "2d", 0, 0.5, 0.5]], "relaxed_in": "r²SCAN", "starting_structure": "a calculated one from the Alexandria database"}, "values": {"sites": {"Sb": {"isomer_shift_mm_per_s": 2.63, "quadrupole_coupling_mm_per_s": 1.99, "Vzz_1e21_V_per_m2": -4.53, "asymmetry": 0.54, "Vzz_axis": "at 41° to its shortest bond (to Pt)"}}}, "ground_state": {"method": "r²SCAN", "program": "dft", "energy_above_hull_meV_per_atom": 51, "magnetic_order": "none"}, "notes_on_the_results": {"notes": ["By Löwdin's projections, Sb's valence shell holds 1.49 s and 3.40 p electrons, of which the p orbital along the axis of Vzz holds 1.14 electrons, and the two across it 1.13 each on average. These counts move charge from anions to cations, so they compare only between sites with like neighbours, and to about 0.03 electron. In our tests an imbalance of under 0.2 electron followed the gradient poorly. In a few test crystals an s electron was worth about −19 mm/s of shift, and a p electron +1."]}, "run_times": {"this_property": ["r²SCAN single point with electric field gradients, 2 runs (10 atoms): 14 s (864 k-points) and 59 s (1,792 k-points) on 16 vCPUs.", "r²SCAN single point (10 atoms, 384 k-points): 14 s on 16 vCPUs (AMD EPYC).", "Together these used 23 vCPU-minutes."]}}